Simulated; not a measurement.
{"formula": "NaLiSnBr4", "space_group": "Imma", "property": "electric field gradients and quadrupole couplings", "method": {"name": "r²SCAN+rVV10", "program": "dft", "known_error": "In our tests on 74 crystals, 83 quadrupole couplings of various elements lay typically 10% from the measured ones, and within 25% four times in five, though small ones can be far off."}, "notes": ["The gradients are for atoms at rest. Vzz is the tensor's principal value of largest size. A coupling is the size of eQVzz/h, for the isotope's tabulated quadrupole moment Q (Stone, IAEA, INDC(NDS)-0833, 2021). A site's number counts its element's sites in the structure's order.", "Spin–orbit coupling is left out, which can move the gradients at and beside Sn. In our tests it moved some heavy elements' by next to nothing, and Bi's in Bi₂Se₃ by over half.", "The remaining notes are on the crystal's structure and ground state.", "The gap of a halide in r²SCAN+rVV10 is typically 25 to 35% too narrow, by our tests."], "structure": {"cell": {"a": 8.241, "b": 8.453, "c": 11.825}, "sites": [["Na", "4c", 0.25, 0.25, 0.25], ["Li", "4e", 0, 0.25, 0.6406], ["Sn", "4a", 0, 0, 0], ["Br", "8h", 0, 0.0056, 0.2496], ["Br", "8i", 0.2428, 0.25, 0.4998]], "relaxed_in": "r²SCAN+rVV10", "starting_structure": "a calculated one from the Alexandria database"}, "values": {"sites": {"Na": {"Vzz_1e21_V_per_m2": 0.31, "asymmetry": 0.43, "isotope": "23Na", "quadrupole_coupling_size_MHz": 0.788, "highest_NQR_line_MHz": 0.406}, "Li": {"Vzz_1e21_V_per_m2": -0.046, "asymmetry": 0.78, "isotope": "7Li", "quadrupole_coupling_size_MHz": 0.045, "highest_NQR_line_MHz": 0.025}, "Sn": {"Vzz_1e21_V_per_m2": -3.46, "asymmetry": 0.07}, "Br1": {"Vzz_1e21_V_per_m2": 11.2, "asymmetry": 0.67, "Vzz_axis": "at 42° to its shortest bond (to Li)", "isotope": "79Br", "quadrupole_coupling_size_MHz": 83.5, "highest_NQR_line_MHz": 44.7}, "Br2": {"Vzz_1e21_V_per_m2": -10.6, "asymmetry": 0.6, "Vzz_axis": "at 63° to its shortest bond (to Li)", "isotope": "79Br", "quadrupole_coupling_size_MHz": 79.4, "highest_NQR_line_MHz": 42.0}}}, "ground_state": {"method": "r²SCAN+rVV10", "program": "dft", "energy_above_hull_meV_per_atom": 37, "magnetic_order": "none"}, "notes_on_the_results": {"notes": ["By Löwdin's projections, Br1's p orbital along the axis of Vzz holds 1.78 electrons, and the two across it 1.92 each on average; Br2's p orbital along the axis of Vzz holds 1.91 electrons, and the two across it 1.79 each on average. These counts move charge from anions to cations, so they compare only between sites with like neighbours, and to about 0.03 electron. In our tests an imbalance of under 0.2 electron followed the gradient poorly."]}, "run_times": {"this_property": ["r²SCAN+rVV10 single point with electric field gradients (14 atoms, 5×5×5 k-mesh): 9 s on 16 vCPUs (Intel Xeon).", "r²SCAN+rVV10 single point (14 atoms, 5×5×5 k-mesh): 26 s on 16 vCPUs (Intel Xeon).", "Together these used 9.3 vCPU-minutes."]}}